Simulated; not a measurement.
{"what": "The passage of one Y atom through monolayer 1H-MoS₂ with two neighbouring empty S columns.", "series": ["Metals through monolayer 1H-MoS₂ with two neighbouring empty S columns (the metal changes)", "Y through openings in monolayer 1H-MoS₂ (the opening changes)"], "method": "Plane-wave PAW DFT in our DFT code, with a smooth cutoff about 450 eV, Gaussian smearing of 0.01 eV, a dipole correction and a search for lower electronic states at each minimum and top. Structures, and every value that names no other method, are from r²SCAN+rVV10 on Γ alone, at its own lattice constant. The values of HSE06+rVV10, rev-vdW-DF2, RPBE are single points at those structures, and not their own minima or saddles. HSE06's rVV10 has our DFT code's own fitted damping. RPBE has no dispersion. Each value under energies includes the change that r²SCAN+rVV10 gave on a Γ-centred 3×3 k-mesh. The periodic cell is neutral, with one guest, and the sheet free-standing, with no substrate, metal film or field. Energies are static, with no zero-point or thermal terms, and with collinear spin and no spin–orbit coupling.", "search": "The learned potential PET-MAD-S 1.6 proposed the structures: it dropped the atom on up to ten spots of each face (or of one, where they're alike) and put it at 16 random places in the sheet, all within 3.0 Å of the defect's middle, and relaxed 13 ways through, of which 1 had its minima relaxed in DFT. The minima and tops given here were then relaxed in r²SCAN+rVV10, with every atom free and the cell fixed, the tops by a climbing elastic band. The atom was also dropped into the widest channel in r²SCAN+rVV10 itself. The path is the lowest over all those hops, which may be joined through copies by symmetry. Hops that looked far lower than the highest weren't climbed. No path was tried on which the atom stays behind in place of one of the sheet's, so a lower route may exist. The landings and the path were chosen on the coarser k-mesh. In choosing the deepest minimum, one more within 0.15 eV of the lowest was also compared on the finer one.", "lab_check": "The barriers are unchecked, as we found no measured one for a metal's passage through a known opening. Against related measurements, mostly on supported sheets or bulk crystals, r²SCAN+rVV10 missed two of our marks. Taking a top under the free atom's energy plus 0.3 eV as passable, it gave 4 of 5 reported outcomes (3 of them inferred with DFT's help), but not the only one that was blocked, Au at bilayer silica. For K on graphene it gave a binding 46% (0.46 eV) stronger, and a height just over 7% lower, than those on graphite, against marks of 25% and 7%. It met our marks on 6 bond lengths in graphene's holes (1.2% off on average; 4 are EXAFS fits of N-doped carbon powders) and on adatoms' sites and magnetism (5 of 6 right, but not Co's site).", "known_errors": "The search can miss a lower path or minimum. A second one, with other random starts and twice the effort, moved 5 of 58 random cases' barriers by over 0.1 eV: one down by 0.4 eV (53%), and four up by 8 to 14%. Another learned potential led DFT to a barrier over 0.1 eV lower in 2 of 27 (by 4 to 5%), and to such a deeper minimum in 1 of 28 (by 7% of its binding). Cells about twice as large moved 10 barriers by 0.05 eV on average (1.5% of their mean, but 45% of the smallest), and their binding energies by up to 7%, though the cases that depend most on the k-mesh weren't among them. In 4 cases VASP, on the same structures, differed by up to 0.02 eV in the barrier (at most 8%) and up to 0.13 eV in the binding energy (29% of that one).", "definitions": "A minimum counts if the guest has pulled none of the sheet's atoms from its place and lies within 3.8 Å of the defect's axis, or else only where no other was found. A landing is the lowest such one that an atom dropped from that side relaxed into, which can lie within the sheet, or at which the proposed paths stopped at over 2.1 Å from the middle on that side, if the way from there has the same top. A barrier is the path's top over that landing, so it leaves out the energy to get away again afterwards. The binding energy is the free atom's and the empty sheet's, less that of the deepest minimum that counts, which needn't lie on the path. A height is over the sheet's middle plane, as that lies about the atom. The solid metal is hcp Y.", "empty_sheet": {"cell": "Mo27S50", "unstrained_lattice_constant_A": 3.172, "faces_are_alike": true, "widest_straight_channel_radius_to_the_nuclei_A": 1.66, "cell_moment_muB": {"r²SCAN+rVV10": 0.0, "HSE06+rVV10": 0.0, "rev-vdW-DF2": 0.0, "RPBE": 0.0}, "highest_filled_and_lowest_empty_level_from_the_upper_vacuum_eV": {"r²SCAN+rVV10": [-6.01, -5.29], "HSE06+rVV10": [-6.29, -5.13]}, "about": "This is the lowest form that was found from starts near the plain cut. One whose atoms have hopped to other sites could be lower.", "largest_move_as_the_opening_relaxed_A": 0.32}, "free_atom_moment_muB": {"r²SCAN+rVV10": 1.0, "HSE06+rVV10": 1.0, "rev-vdW-DF2": 1.0, "RPBE": 1.0}, "outcome": "In r²SCAN+rVV10 the opening holds the atom 3.6 eV more tightly than the perfect sheet does, so getting away costs more than passing. In its deepest minimum the guest has opened a bond of the sheet, and pushed one S 1.7 Å from its site. That minimum still counts, as each atom keeps at least half of its bonds.", "energies": {"barrier_from_above_eV": {"r²SCAN+rVV10": 3.18, "HSE06+rVV10": 2.75, "rev-vdW-DF2": 3.11, "RPBE": 3.43}, "binding_energy_eV": {"r²SCAN+rVV10": 6.25, "HSE06+rVV10": 6.56, "rev-vdW-DF2": 5.86, "RPBE": 5.15}, "top_over_the_free_atom_eV": {"r²SCAN+rVV10": -3.08, "HSE06+rVV10": -3.81, "rev-vdW-DF2": -2.75, "RPBE": -1.73}, "deepest_minimum_over_the_solid_metal_eV": {"r²SCAN+rVV10": -1.92}, "top_over_the_solid_metal_eV": {"r²SCAN+rVV10": 1.26}, "deepest_minimum_over_an_adatom_on_the_perfect_sheet_eV": {"r²SCAN+rVV10": -3.61, "HSE06+rVV10": -3.97, "rev-vdW-DF2": -3.32, "RPBE": -3.36}, "top_over_an_adatom_on_the_perfect_sheet_eV": {"r²SCAN+rVV10": -0.44, "HSE06+rVV10": -1.22, "rev-vdW-DF2": -0.22, "RPBE": 0.07}}, "agreement": {"barrier_from_above": "The 4 functionals span 0.68 eV (21% of r²SCAN+rVV10's value), and agree on the sign.", "binding_energy": "The 4 functionals span 1.41 eV (23% of r²SCAN+rVV10's value), and agree on the sign.", "top_over_the_free_atom": "The 4 functionals span 2.08 eV (68% of r²SCAN+rVV10's value), and agree on the sign."}, "rates": {"about": "log₁₀ of the passages a second of an atom at the upper landing, by Arrhenius's law with an assumed, and not calculated, attempt frequency of 10¹³ per second. It leaves out getting away on the far side, and the atom's leaving by easier ways.", "at_100_C": {"r²SCAN+rVV10": -29.9, "HSE06+rVV10": -24.1, "rev-vdW-DF2": -29.0, "RPBE": -33.3, "spread_in_decades": 9.2}, "at_400_C": {"r²SCAN+rVV10": -10.8, "HSE06+rVV10": -7.6, "rev-vdW-DF2": -10.3, "RPBE": -12.7, "spread_in_decades": 5.1}}, "landing_from_above": {"height_A": 2.39, "nearest_neighbours_A": {"S": [2.56, 2.74, 2.83, 2.95], "Mo": [2.86, 3.15, 3.37]}, "guest_hirshfeld_moment_muB": 0.02, "guest_bader_charge_e": 1.74, "sheet_bonds_opened": ["Mo–S from 2.53 to 4.28 Å"], "sheet_bonds_made": ["Mo–S from 3.59 to 2.36 Å"], "largest_move_of_a_sheet_atom_A": 1.69, "cell_moment_muB": {"r²SCAN+rVV10": 1.0, "HSE06+rVV10": 1.0, "rev-vdW-DF2": 1.0, "RPBE": 1.0}, "highest_filled_and_lowest_empty_level_from_the_upper_vacuum_eV": {"r²SCAN+rVV10": [-5.02, -4.7], "HSE06+rVV10": [-5.26, -4.52]}}, "top_of_the_path": {"height_A": -0.0, "nearest_neighbours_A": {"Mo": [2.27, 2.58, 2.87, 3.15], "S": [2.85, 2.85, 2.94, 2.94]}, "guest_hirshfeld_moment_muB": 0.01, "guest_bader_charge_e": 1.41, "sheet_bonds_opened": ["Mo–S from 2.53 to 4.82 Å", "Mo–S from 2.53 to 4.82 Å"], "sheet_bonds_made": ["Mo–S from 3.59 to 2.40 Å", "Mo–S from 3.59 to 2.40 Å"], "largest_move_of_a_sheet_atom_A": 1.76, "cell_moment_muB": {"r²SCAN+rVV10": 1.0, "HSE06+rVV10": 1.0, "rev-vdW-DF2": 1.0, "RPBE": 1.0}, "highest_filled_and_lowest_empty_level_from_the_upper_vacuum_eV": {"r²SCAN+rVV10": [-5.6, -5.17], "HSE06+rVV10": [-5.97, -5.06]}, "energy_of_bending_the_sheet_alone_eV": 2.41}, "lower_minimum_with_an_atom_of_the_sheet_out_of_its_place": {"under_the_deepest_that_counts_eV": 0.37, "height_A": 2.26, "from_the_axis_A": 2.69, "nearest_neighbours_A": {"S": [2.85, 2.98, 3.0], "Mo": [2.87, 3.01, 3.04]}, "sheet_bonds_opened": ["Mo–S from 2.38 to 3.72 Å", "Mo–S from 2.53 to 4.93 Å"], "sheet_bonds_made": ["Mo–S from 3.59 to 2.36 Å", "Mo–S from 4.73 to 2.48 Å"]}, "path": {"about": "From above to below, in r²SCAN+rVV10, without the finer mesh. Energies count from the landing from above, and the images' include the smearing's entropy.", "steps": [{"minimum_eV": 0.0, "height_A": 2.39, "nearest_neighbours_A": {"S": [2.56, 2.74, 2.83, 2.95], "Mo": [2.86, 3.15, 3.37]}}, {"hop": "not climbed, as it looked far lower than the highest"}, {"minimum_eV": 0.24, "height_A": 2.2, "nearest_neighbours_A": {"S": [2.61, 2.71, 2.84, 2.88], "Mo": [2.82, 3.34, 3.49]}}, {"hop": "climbed", "top_eV": 3.13, "images_height_A": [2.2, 1.89, 1.34, 0.63, -0.0, -0.64, -1.21, -1.9, -2.2], "images_eV": [0.24, 0.49, 1.64, 2.89, 3.13, 2.88, 2.01, 0.48, 0.24], "images_cell_moment_muB": [1.0, 1.0, 1.0, 1.0, 1.0, 1.0, 1.0, 1.0, 1.0]}, {"minimum_eV": 0.24, "height_A": -2.2, "nearest_neighbours_A": {"S": [2.61, 2.71, 2.84, 2.88], "Mo": [2.82, 3.34, 3.49]}}, {"hop": "not climbed, as it looked far lower than the highest"}, {"minimum_eV": 0.0, "height_A": -2.39, "nearest_neighbours_A": {"S": [2.56, 2.74, 2.83, 2.95], "Mo": [2.86, 3.15, 3.37]}}], "crosses_this_far_from_the_axis_A": 3.0}, "structures": {"about": "Cartesian positions in Å, from r²SCAN+rVV10, of the guest and of 24 of the sheet's atoms about its way.", "cell": [[14.276, 8.242, 0.0], [-14.276, 8.242, 0.0], [0.0, 0.0, 17.0]], "empty": ["Mo 3.91 -3.18 0.00", "Mo 2.15 -0.56 0.00", "S 3.81 -1.35 1.55", "S 3.81 -1.35 -1.55", "Mo 5.48 -0.45 0.00", "Mo -0.66 -0.38 0.00", "Mo -2.22 2.19 0.00", "S -2.34 4.01 1.55", "S -2.34 4.01 -1.55", "Mo 0.59 2.14 0.00", "S 2.14 1.23 1.56", "S 2.14 1.23 -1.56", "Mo -0.80 4.97 0.00", "S 0.73 3.98 1.55", "S 0.73 3.98 -1.55", "Mo 3.86 2.23 0.00", "S 5.49 1.37 1.55", "S 5.49 1.37 -1.55", "Mo 2.35 4.97 0.00", "S 3.93 4.07 1.54", "S 3.93 4.07 -1.55", "Mo 0.79 -3.02 0.00", "S -2.11 -1.22 1.58", "S -2.11 -1.22 -1.58"], "landing_from_above": ["Y 2.88 1.57 2.30", "Mo 3.89 -3.13 0.08", "Mo 2.11 -0.39 -0.05", "S 3.75 -1.16 1.58", "S 3.81 -1.34 -1.51", "Mo 5.50 -0.42 -0.04", "Mo -0.51 -0.79 0.12", "Mo -2.17 2.25 0.03", "S -2.30 4.04 1.57", "S -2.32 4.04 -1.51", "Mo 0.64 2.22 -0.12", "S 0.61 0.54 1.72", "S 2.21 1.31 -1.64", "Mo -0.75 5.00 0.02", "S 0.87 3.94 1.50", "S 0.76 4.09 -1.62", "Mo 3.98 2.31 -0.24", "S 5.48 1.42 1.45", "S 5.60 1.33 -1.68", "Mo 2.40 5.02 -0.07", "S 3.94 4.05 1.44", "S 3.98 4.21 -1.68", "Mo 0.71 -3.08 0.01", "S -2.18 -1.40 1.64", "S -2.12 -1.27 -1.53"], "top_of_the_path": ["Y 2.40 1.85 0.00", "Mo 3.95 -3.14 0.00", "Mo 1.95 -0.97 0.00", "S 3.75 -1.25 1.56", "S 3.75 -1.25 -1.56", "Mo 5.48 -0.31 0.00", "Mo -0.67 -0.84 0.00", "Mo -2.41 2.46 0.00", "S -2.35 4.19 1.60", "S -2.35 4.19 -1.60", "Mo -0.17 2.08 0.00", "S 0.59 0.40 1.64", "S 0.59 0.40 -1.64", "Mo -0.75 5.00 0.00", "S 0.83 3.83 1.50", "S 0.83 3.83 -1.50", "Mo 4.54 2.63 0.00", "S 5.74 1.41 1.63", "S 5.74 1.41 -1.63", "Mo 2.51 5.00 0.00", "S 4.13 4.32 1.63", "S 4.13 4.32 -1.63", "Mo 0.89 -3.21 0.00", "S -2.31 -1.39 1.60", "S -2.31 -1.39 -1.60"]}, "run_times": ["relaxation with r²SCAN+rVV10 in our DFT code (3 atoms): 6 s on 8 vCPUs (AMD EPYC).", "starting structures, relaxed by the learned potential PET-MAD-S 1.6 (77 atoms): 58 s on 4 vCPUs (AMD EPYC).", "r²SCAN+rVV10 relaxations in our DFT code, with searches for lower electronic states, 27 runs (77 to 78 atoms): 103 to 545 s each on 16 vCPUs (AMD EPYC, Intel Xeon).", "a search for resting places and paths, by the learned potential PET-MAD-S 1.6 (78 atoms): 2,302 s on 8 vCPUs (AMD EPYC).", "r²SCAN+rVV10 climbing elastic band in our DFT code, with a search for lower electronic states at its top (78 atoms): 2,722 s on 16 vCPUs (Intel Xeon).", "single points in our DFT code, with searches for lower electronic states, by r²SCAN+rVV10, rev-vdW-DF2, RPBE, 5 runs (1 to 78 atoms): 77 to 1,710 s each on 16 vCPUs (AMD EPYC, Intel Xeon, Intel Xeon 6975P-C).", "HSE06+rVV10 single point in our DFT code, started from r²SCAN+rVV10's, with searches for lower electronic states, 2 runs (78 atoms): 1,129 to 2,424 s each on 16 vCPUs (Intel Xeon).", "single points in our DFT code, with searches for lower electronic states, by r²SCAN+rVV10 (77 atoms): 340 s on 16 vCPUs (AMD EPYC).", "HSE06+rVV10 single point in our DFT code, started from r²SCAN+rVV10's, with searches for lower electronic states, 2 runs (1 to 77 atoms): 18 to 68 s each on one H200.", "r²SCAN+rVV10 relaxation of the solid metal in our DFT code (2 atoms): 39 s on 8 vCPUs (AMD EPYC)."]}